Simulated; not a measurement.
{"formula": "Ce(AsO4)F", "space_group": "Pnma", "property": "band gap under pressure", "method": {"name": "r²SCAN, from cells of slightly less and more volume with the shape and atoms relaxed, at 0 K", "program": "dft", "known_error": "In our tests of r²SCAN on nine mostly stiff crystals without moments, the gap's dE/d ln V was on average 1.0 eV from the measured one and its dE/dP 7 meV per GPa, though a soft crystal's error per GPa can be many times that."}, "notes": ["The remaining notes are on the crystal's structure and ground state.", "The gap in r²SCAN is typically 20 to 30% too narrow, by our tests."], "caution": "Some of these results are doubtful; see the notes after them.", "structure": {"cell": {"a": 8.727, "b": 7.115, "c": 6.642}, "sites": [["Ce", "4c", 0.0462, 0.25, 0.1487], ["As", "4c", 0.3975, 0.25, 0.8238], ["O", "4c", 0.0213, 0.25, 0.4843], ["O", "4c", 0.2154, 0.25, 0.8995], ["O", "8d", 0.0703, 0.5679, 0.1639], ["F", "4c", 0.2923, 0.25, 0.2984]], "relaxed_in": "r²SCAN", "starting_structure": "a measured one from the Crystallography Open Database"}, "values": {"gap_slope_with_pressure_meV_per_GPa": null, "gap_slope_with_log_volume_eV": null, "least_direct_gap_slope_with_log_volume_eV": null, "hydrostatic_bulk_modulus_GPa": 98.2}, "ground_state": {"method": "r²SCAN", "program": "dft", "energy_above_hull_meV_per_atom": 0, "band_gap_eV": 1.85, "magnetic_order": "none"}, "notes_on_the_results": {"notes": ["With 2% less and more volume (steps of 0.02 in ln V), and the shape and atoms relaxed, the pressure changes by +2.02 and −1.91 GPa, which is a bulk modulus of 98.2 GPa. Each 1% of volume changes a by 0.33%, b by 0.34% and c by 0.33%.", "The r²SCAN gap changes by +42 meV when squeezed and by −51 meV when stretched. Those make no single slope. The squeezed side alone gives a dE/d ln V of −2.11 eV and the stretched side −2.56, and neither counts as a result.", "The least direct gap changes by +42 meV when squeezed and by −51 meV when stretched. Those make no single slope. The squeezed side alone gives a dE/d ln V of −2.11 eV and the stretched side −2.56, and neither counts as a result."]}, "run_times": {"this_property": ["r²SCAN relaxation in a fixed cell, 6 runs (28 atoms, 96 k-points): from 26 s (4 steps) to 50 s (6 steps) on 16 vCPUs (AMD EPYC), summing to 3.6 min.", "r²SCAN single point with band energies, 3 runs (28 atoms, 24 k-points, bands at 30 k-points): 10 to 13 s each on 16 vCPUs (AMD EPYC), summing to 35 s.", "Together these used 67 vCPU-minutes."]}}